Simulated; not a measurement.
{"formula": "MnV3O8", "space_group": "C2", "property": "effective masses", "method": {"name": "r²SCAN+U without spin–orbit coupling or phonons, as the bare bands' conductivity masses, averaged over each edge's carriers at 300 K", "program": "The DFT code and BoltzTraP2 26.3.1"}, "notes": ["A carrier's mass is the harmonic mean over directions.", "The distance to the next band is the least at one k-point, among the states within 0.1 eV of the edge.", "The moments are held in their order, which a real crystal may have lost at 300 K. Another order, even of nearly the same energy, can halve or double a heavy mass.", "Values are capped at 50 mₑ. A heavier mass is only rough, and the interpolation's noise can make it far too light.", "These masses can depend strongly on the U, and with the same U two codes differed by a quarter in one of our tests. Real carriers in such a crystal may hop as small polarons, which are left out.", "The remaining notes are on the crystal's structure and ground state.", "In our tests on oxides, the gap in r²SCAN with a U missed measured ones by 0.5 eV on average, and was about as often too wide as too narrow.", "r²SCAN+U can choose the wrong magnetic order, or give one to a crystal that really has none."], "caution": "Some of these results are doubtful; see the notes after them.", "structure": {"cell": {"a": 8.254, "b": 8.232, "c": 8.087, "beta": 90}, "sites": [["Mn", "2a", 0, 0, 0], ["V", "2b", 0, 0.4555, 0.5], ["V", "4c", 0.2276, 0.7291, 0.2575], ["O", "4c", 0.1017, 0.8637, 0.1757], ["O", "4c", 0.115, 0.5816, 0.3696], ["O", "4c", 0.1384, 0.3282, 0.604], ["O", "4c", 0.1661, 0.1381, 0.8895]], "relaxed_in": "r²SCAN+U (U = 1.7 eV on Mn and 1 eV on V)", "starting_structure": "a calculated one from the Materials Project"}, "values": {"electron_mass_mₑ": 17, "electron_masses_by_direction_mₑ": {"at 10° from c": 9.6, "at 10° from a": 22, "along b": 32}, "electron_density_of_states_mass_mₑ": 9.8, "effective_density_of_conduction_states_at_300_K_per_cm3": 7.8e+20, "distance_to_the_next_conduction_band_of_its_spin_eV": 0.16, "hole_mass_mₑ": 5.1, "hole_masses_by_direction_mₑ": {"along b": 3.4, "along a": 3.7, "along c": "over 50"}, "hole_density_of_states_mass_mₑ": 5.6, "effective_density_of_valence_states_at_300_K_per_cm3": 3.3e+20, "distance_to_the_next_valence_band_of_its_spin_eV": 1.22}, "ground_state": {"method": "r²SCAN+U", "program": "dft", "energy_above_hull_meV_per_atom": 90, "magnetic_order": "antiferromagnetic"}, "notes_on_the_results": {"notes": ["Holes: 3.37 mₑ along b, 3.66 along a and 53 along c, with a harmonic mean of 5.10. Their density-of-states mass, with all bands and valleys, is 5.56 mₑ. At the edge's own wavevector, the next band of its spin lies 1.32 eV lower. Among the states within 0.1 eV of the edge, that vertical distance falls to about 1.22 eV.", "The gap of these bands, 0.87 eV, is well under HSE06's, 2.22, but HSE06 can overstate the gaps of such compounds, so either may be the nearer.", "The magnetic cell is twice as large as the crystal's primitive cell. That folds the bands, so the next band can be the same one, brought from another wavevector.", "The remaining notes are on the crystal's structure and ground state.", "The crystal's relaxation began in space group P1 with 12 atoms in the primitive cell, and ended within 0.03 Å of the higher symmetry of space group C2.", "Another structure of this formula, one from the Materials Project in space group Cm, lies 43 meV per atom below the crystal."], "on_the_method": {"known_error": "We have no test on magnets or on bands as narrow as its electrons' and holes', whose masses depend strongly on the functional and the U, and whose real carriers often hop as small polarons."}}, "run_times": {"this_property": ["r²SCAN+U single point with band energies, 5 runs (24 atoms, 90 k-points, spin-polarised): from 1.9 min (bands at 50 k-points) to 4.2 min (bands at 320 k-points) on 16 vCPUs (AMD EPYC), summing to 15 min.", "BoltzTraP2, band interpolation and Boltzmann transport (24 atoms, 8 bands, 496 irreducible k-points): 4 s on 4 vCPUs (AMD EPYC).", "Together these used 4.0 vCPU-hours."]}}